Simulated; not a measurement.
{"formula": "Mn3Pd12Cu", "space_group": "P4/mmm", "property": "altermagnetism and spin splitting", "method": {"name": "r²SCAN", "program": "dft", "known_error": "Its classing of a given order agreed with a second analysis for all 137 antiferromagnets in our tests, so it is as sure as the calculated order and structure."}, "notes": ["The remaining notes are on the crystal's structure and ground state.", "r²SCAN can give a metal moments that are too large, or that the real one lacks, and can choose the wrong order."], "caution": "The crystal's structure or ground state is in some doubt; see the notes after the results.", "values": {"is_altermagnet": false, "largest_spin_moment_within_a_sphere_μB": 4.19}, "structure": {"cell": {"a": 3.886, "c": 15.565}, "sites": [["Mn", "1a", 0, 0, 0], ["Mn", "2g", 0, 0, 0.2522], ["Pd", "1c", 0.5, 0.5, 0], ["Pd", "1d", 0.5, 0.5, 0.5], ["Pd", "2h", 0.5, 0.5, 0.2522], ["Pd", "4i", 0, 0.5, 0.1261], ["Pd", "4i", 0, 0.5, 0.3779], ["Cu", "1b", 0, 0, 0.5]], "relaxed_in": "r²SCAN", "starting_structure": "a calculated one from the Alexandria database"}, "ground_state": {"method": "r²SCAN", "program": "dft", "energy_above_hull_meV_per_atom": 9, "magnetic_order": "antiferromagnetic", "kind_of_order_is_decided_in_this_method": false}, "notes_on_the_results": {"notes": ["In the calculated order, spins are parallel out to 6.75 Å, and opposed in all of the Mn2–Mn2 pairs at 7.72 Å and in none of the Mn1–Mn1 pairs at 7.77 Å. An element's sites are numbered as they come in the structure. The real crystal's pattern can be another.", "It isn't an altermagnet, since a translation takes one spin's atoms to the other's, which makes the two spins' bands the same at every k-point. None of the orders that were searched is one.", "The remaining notes are on the crystal's structure and ground state.", "The magnetic order is undecided, since the lowest states are too close to rank with confidence."]}}